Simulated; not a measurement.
{"formula": "NiPd2F9", "space_group": "P321", "property": "effective masses", "method": {"name": "r²SCAN+U without spin–orbit coupling or phonons, as the bare bands' conductivity masses, averaged over each edge's carriers at 300 K", "program": "The DFT code and BoltzTraP2 26.3.1", "known_error": "Our tests don't cover masses that fail their checks, or that are from a gap under 0.1 eV."}, "notes": ["These masses can depend strongly on the U, and with the same U two codes differed by a quarter in one of our tests. Real carriers in such a crystal may hop as small polarons, which are left out.", "The remaining notes are on the crystal's structure and ground state.", "r²SCAN+U can choose the wrong magnetic order, or give one to a crystal that really has none."], "caution": "Some of these results are doubtful; see the notes after them.", "values": {"electron_mass_mₑ": null, "hole_mass_mₑ": null}, "structure": {"cell": {"a": 5.001, "c": 7.136}, "sites": [["Ni", "1a", 0, 0, 0], ["Pd", "2d", "1/3", "2/3", 0.3355], ["F", "3f", 0.6404, 0, 0.5], ["F", "6g", 0.0436, 0.3317, 0.1761]], "relaxed_in": "r²SCAN+U (U = 2.4 eV on Ni)", "starting_structure": "a calculated one, made by putting other elements into a structure from the Materials Project or the Crystallography Open Database and relaxing it with the learned potential PET-OMat"}, "ground_state": {"method": "r²SCAN+U", "program": "dft", "energy_above_hull_meV_per_atom": 85, "magnetic_order": "ferrimagnetic"}, "notes_on_the_results": {"notes": ["Carrier masses, by BoltzTraP2 on the DFT code's bands in r²SCAN+U without spin–orbit coupling, whose gap is 0.10 eV. They are averaged over the carriers in all of a band edge's valleys at 300 K, with one relaxation time, and over magnetic domains. Below, k is in the reciprocal axes of the conventional cell. The figures in these notes are only a guide, and aren't given as values.", "Electrons, whose edge lies at a point near k = (0, 0.39, 0.39): 2.46 mₑ in the ab plane and 2.11 along c, with a harmonic mean of 2.33. Their density-of-states mass, that of one band with both spins which would hold as many carriers as all their valleys do, is 2.63 mₑ. At the edge's own wavevector, the next band of its spin lies 0.51 eV higher. Among the states within 0.1 eV of the edge, that vertical distance falls to about 0.22 eV. The other spin's edge lies about 0.22 eV higher.", "Holes, whose edge lies at a point near k = (0.45, 0, 0.37): 1.05 mₑ in the ab plane and 1.49 along c, with a harmonic mean of 1.17. Their density-of-states mass, that of one band with both spins which would hold as many carriers as all their valleys do, is 1.41 mₑ. At the edge's own wavevector, the next band of its spin lies 1.48 eV lower. Among the states within 0.1 eV of the edge, that vertical distance falls to about 1.34 eV. The other spin's edge lies about 1.32 eV lower.", "With a gap under 0.1 eV the masses are unsure, since a slight error in the levels could close it, or change a light mass greatly.", "The remaining notes are on the crystal's structure and ground state.", "A distortion to a lower symmetry strains the crystal by up to 1.4% and shifts atoms by up to 0.07 Å, which is averaged out in the structure that is given.", "The crystal has moments on Pd, which has no U, and in our tests on such compounds so narrow a gap in r²SCAN+U was typically a seventh of HSE06's."]}, "run_times": {"this_property": ["r²SCAN+U single point with band energies, 6 runs (12 atoms, 240 k-points, spin-polarised): from 18 s (bands at 2 k-points) to 47 s (bands at 320 k-points) on 16 vCPUs (AMD EPYC), summing to 3.2 min.", "BoltzTraP2, band interpolation and Boltzmann transport (12 atoms, 4 bands, 608 irreducible k-points): 11 s on 4 vCPUs (AMD EPYC).", "Together these used 52 vCPU-minutes."]}}